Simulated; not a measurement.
{"property": "XPS core-level shifts at a defect", "host": "monoclinic HfO₂", "formula": "HfO2", "space_group": "P2_1/c", "defect": "La on a site of Hf next to Ta on a site of Hf", "symbol": "La_Hf–Ta_Hf(0)", "charge": 0, "series": ["Core-level shifts of Ta in monoclinic HfO₂", "Core-level shifts of the host's atoms around a guest on a site of Hf next to Ta on a site of Hf in monoclinic HfO₂"], "method": "Every value is calculated by DFT, and not measured, in the plane-wave PAW program VASP 6.6.1. The cell has 144 sites, on a lattice from r²SCAN in our DFT code, with one mean-value k-point, a cutoff of 410 eV and the PAW files Hf_sv_GW, La, O and Ta_pv. The start is the lowest state of this charge in an earlier search of many sites, shapes and spins, in r²SCAN and HSE06. Its relaxation is in the meta-GGA r²SCAN, as a closed shell. That state's bonds, charges and core levels are used to choose at most three atoms, within 5.5 Å of the defect. On that structure, r²SCAN, the screened hybrid HSE06 and the GGA PBEsol give each one's binding energy as the difference of two total energies (ΔSCF), without and with a whole core hole. Its electron leaves the cell, the valence electrons relax, and the atoms and the other core electrons are held. The hole has no spin, and there is no spin–orbit coupling. Such an energy holds a constant of the PAW file, so only its shift is given, from a reference in the same supercell. Our own code aligns each cell with the perfect one by its far atoms' core levels, and takes out the potential of a charged defect's images, as Kumagai and Oba's point charges (Phys. Rev. B 89, 195205) in the crystal's calculated static permittivity. Bader charges are from critic2, with the smooth valence density summed in the whole density's basins, so they can differ from all-electron ones. The warm-ups start from neutral atoms' density, which in a charged cell draws a harmless warning from VASP's mixer (BRMIX).", "definitions": "A positive shift is to a higher binding energy. It's that between two peaks of one sample, with one Fermi level, in the limit of few defects. A defect that moves the Fermi level also moves all the peaks together, which isn't counted. A charged defect's own potential is counted, with no screening by free carriers or by a nearby defect of the other sign. The initial-state part is from the Kohn–Sham core level in the ground state, and the screening part is the rest, which is negative where the electrons screen the hole better than at the reference. The final state is the one that an SCF with a closed shell reached, and there are no satellites, widths or intensities. Few atoms lie beside a dilute defect, so a shift doesn't show that its peak could be seen. A small v is a vacancy.", "lab_check": "This method missed its lab check, whose mark was a mean miss of 25%. On 36 shifts of a host's atom with one or two known bonds changed, r²SCAN's mean miss was 0.63 eV, or 56% of the measured shifts' mean size (59% in HSE06 and 52% in PBEsol). Of the 34 that were measured at 0.3 eV or more, it gave 33 the right sign and 1 almost no shift, but it gave the smaller shift of Si–H in silicon the wrong sign. All are lines of O, C, Si, Ge or As, so no metal's line was checked, and none was measured at a lone defect in a bulk crystal. They are of the same bond at a surface, at an interface or in a film, where its strain, screening and charge differ. Our shift was too large in 13 of the 14 where our defect was charged (mostly O–H), and too small in 15 of the 22 where it was neutral. On 6 shifts between two forms of a guest, mostly in heavily doped or implanted samples, r²SCAN's mean miss was 2.55 eV (89%), with every sign right. Most of that miss is from two shifts in SiO₂ between forms of opposite charge, which it made about 2.5 times too large.", "known_error": "In our tests in r²SCAN, a cell about twice as large moved 35 shifts at 16 charged defects by a mean 0.02 eV (1.5% of their mean size) and at most 0.08, and 12 shifts at 6 neutral ones by a mean 0.04 eV (6%) and at most 0.15, at a deep defect in silicon. A cutoff of 600 eV with harder PAW files for the light elements moved 20 shifts by a mean 0.01 eV (0.7%). Like atoms' core levels in the perfect cells differ by up to 0.04 eV, and mostly by under 0.01, so a shift of under 0.1 eV means little. Searching 61 defects again, with three times the random moves, found a lower state at 7 of their 183 stable charges (4%).", "notes": ["La's own line isn't given, as charge that falls into its 4f shell splits that line.", "In our test on one pair of gas molecules, the frozen core of this PAW file for Ta made the Ta 4f shift 16% larger than all-electron ΔSCF's in PySCF."], "lines": [{"line": "Ta 4f", "atom": "Ta2", "which": "the defect's own Ta", "neighbours_in_r²SCAN": "7 O at 1.93 to 2.24 Å", "Bader_charge_in_r²SCAN_e": 2.92, "against": "the line of Ta_Hf(+1) in the same crystal", "shift_eV": {"r²SCAN": -0.36, "HSE06": -0.38, "PBEsol": -0.36}, "agreement_between_methods": "The three methods agree on the sign. They span 0.02 eV, or 5% of their mean size.", "parts_in_r²SCAN_eV": {"initial_state": -0.37, "screening": 0.01}, "alignment_and_images_included_in_r²SCAN_eV": -0.11, "reference_sites_in_r²SCAN": [{"neighbours": "7 O at 1.94 to 2.21 Å", "Bader_charge_e": 2.94}]}, {"line": "O 1s", "atom": "O3", "which": "the O whose bonds the defect changes most, or one of several such, which is on or near a site of its own, 1.9 Å from the nearest part of the defect", "neighbours_in_r²SCAN": "1 Ta at 1.93 Å, 1 Hf at 2.11 Å and 1 La at 2.44 Å", "Bader_charge_in_r²SCAN_e": -1.24, "against": "the line of O on the same kind of site in the perfect crystal", "shift_eV": {"r²SCAN": 0.08, "HSE06": 0.08, "PBEsol": 0.07}, "shift_from_the_mean_line_of_all_its_sites_eV": {"r²SCAN": -0.17, "HSE06": -0.18, "PBEsol": -0.16}, "agreement_between_methods": "The three methods agree that it's within 0.1 eV of zero. They span 0.01 eV.", "parts_in_r²SCAN_eV": {"initial_state": 0.31, "screening": -0.23}, "alignment_and_images_included_in_r²SCAN_eV": 0.02, "reference_sites_in_r²SCAN": [{"share": 0.5, "neighbours": "4 Hf at 2.14 to 2.25 Å", "Bader_charge_e": -1.35, "shift_from_the_mean_eV": 0.24}, {"is_this_atom's": true, "share": 0.5, "neighbours": "3 Hf at 2.04 to 2.14 Å", "Bader_charge_e": -1.29, "shift_from_the_mean_eV": -0.24}]}, {"line": "O 1s", "atom": "O4", "which": "of the O at and around the defect, the one with the largest initial-state shift, which is on or near a site of its own, 2.0 Å from the nearest part of the defect", "neighbours_in_r²SCAN": "1 Ta at 1.96 Å and 2 Hf at 2.13 to 2.18 Å", "Bader_charge_in_r²SCAN_e": -1.25, "against": "the line of O on the same kind of site in the perfect crystal", "shift_eV": {"r²SCAN": 0.4, "HSE06": 0.42, "PBEsol": 0.37}, "shift_from_the_mean_line_of_all_its_sites_eV": {"r²SCAN": 0.16, "HSE06": 0.16, "PBEsol": 0.13}, "agreement_between_methods": "The three methods agree on the sign. They span 0.05 eV, or 13% of their mean size.", "parts_in_r²SCAN_eV": {"initial_state": 0.55, "screening": -0.15}, "alignment_and_images_included_in_r²SCAN_eV": 0.02, "reference_sites_in_r²SCAN": [{"share": 0.5, "neighbours": "4 Hf at 2.14 to 2.25 Å", "Bader_charge_e": -1.35, "shift_from_the_mean_eV": 0.24}, {"is_this_atom's": true, "share": 0.5, "neighbours": "3 Hf at 2.04 to 2.14 Å", "Bader_charge_e": -1.29, "shift_from_the_mean_eV": -0.24}]}], "structure_in_r²SCAN": {"shape": "One La lies on a 7-fold site of Hf, with 7 O at 2.24 to 2.44 Å. One Ta lies on a 7-fold site of Hf, with 7 O at 1.93 to 2.24 Å. Those two atoms are 3.38 Å apart.", "largest_force_eV_per_Å": 0.03, "triplet_above_the_closed_shell_at_this_structure_and_k_point_eV": 4.32, "nearest_and_most_shifted_atoms": {"columns": "atom, x, y and z (Å from the defect's middle), Bader charge (e), and initial-state shift (eV; Hf 4f, O 1s and Ta 4f) from its own site in the perfect crystal, or for one of the defect's own atoms from its reference", "rows": ["La1 -1.218 0.186 -1.154 +2.14 –", "Ta2 1.218 -0.186 1.155 +2.92 -0.37", "O3 -0.367 0.909 1.018 -1.24 +0.31", "O4 0.040 -1.626 1.783 -1.25 +0.55", "O5 0.728 -0.827 -0.648 -1.25 +0.20", "O6 1.855 1.275 2.487 -1.32 +0.30", "O7 2.293 -1.170 2.711 -1.33 +0.36", "O8 2.882 -1.239 0.217 -1.32 -0.07", "O9 2.252 1.377 -0.075 -1.35 +0.09", "O10 -0.083 1.999 -1.833 -1.28 -0.42", "O11 -2.067 -1.345 -2.650 -1.34 -0.22", "O12 -2.901 1.467 0.008 -1.35 -0.21", "O13 -2.480 -1.399 0.173 -1.34 -0.14", "O14 -2.488 1.401 -2.842 -1.35 -0.27", "Hf15 0.758 -2.325 3.719 +2.65 +0.08", "Hf16 3.448 -2.758 1.534 +2.64 -0.12"]}, "references": {"Ta_Hf(+1)": "One Ta lies on a 7-fold site of Hf, with 7 O at 1.94 to 2.21 Å."}, "primitive_cell_Å": ["5.1136 0.0000 -0.0068", "0.0000 5.1816 0.0000", "-0.8647 0.0000 5.2237"], "supercell_matrix": [[-1, 2, -1], [1, 2, 1], [2, -1, -1]], "nearest_image_Å": 12.4}, "run_times": ["r²SCAN relaxation in VASP, with core levels and a triplet's single point, 2 runs (144 atoms): 895 to 1,400 s each on 16 vCPUs (AMD EPYC, Intel Xeon).", "r²SCAN relaxation of the perfect cell in VASP, with core levels and Bader charges (144 atoms): 341 s on 16 vCPUs (AMD EPYC).", "r²SCAN single point in VASP, and its Bader charges in critic2, 3 runs (144 atoms): 268 to 415 s each on 16 vCPUs (AMD EPYC, Intel Xeon).", "r²SCAN single points without a core hole and with each, in VASP, from a semilocal warm-up, 3 runs (144 atoms): 668 to 965 s each on 16 vCPUs (AMD EPYC, Intel Xeon).", "HSE06 single point without a core hole, in VASP, from a semilocal warm-up, 3 runs (144 atoms): 1,096 to 2,615 s each on 16 vCPUs (AMD EPYC, Intel Xeon).", "HSE06 single point with a core hole, in VASP, from a semilocal warm-up, 6 runs (144 atoms): 1,254 to 2,595 s each on 16 vCPUs (AMD EPYC, Intel Xeon).", "PBEsol single points without a core hole and with each, in VASP, from a semilocal warm-up, 3 runs (144 atoms): 313 to 741 s each on 16 vCPUs (AMD EPYC).", "PBEsol single point without a core hole, in VASP, from a semilocal warm-up (144 atoms): 222 s on 16 vCPUs (AMD EPYC)."]}